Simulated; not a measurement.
{"property": "XPS core-level shifts at a defect", "host": "wurtzite GaN", "formula": "GaN", "space_group": "P6_3mc", "defect": "Ca on a site of Ga next to Si on a site of Ga", "symbol": "Ca_Ga–Si_Ga(0)", "charge": 0, "series": ["Core-level shifts of Ca in wurtzite GaN", "Core-level shifts of Si in wurtzite GaN", "Core-level shifts of the host's atoms around a guest on a site of Ga next to Si on a site of Ga in wurtzite GaN"], "method": "Every value is calculated by DFT, and not measured, in the plane-wave PAW program VASP 6.6.1. The cell has 156 sites, on a lattice from r²SCAN in our DFT code, with one mean-value k-point, a cutoff of 410 eV, a finer grid for the density than usual and the PAW files Ca_sv, Ga_d_GW, N and Si_GW. The start is the lowest state of this charge in an earlier search of many sites, shapes and spins, in r²SCAN and HSE06. Its relaxation is in the meta-GGA r²SCAN, as a closed shell. That state's bonds, charges and core levels are used to choose at most three atoms, within 5.5 Å of the defect. On that structure, r²SCAN, the screened hybrid HSE06 and the GGA PBEsol give each one's binding energy as the difference of two total energies (ΔSCF), without and with a whole core hole. Its electron leaves the cell, the valence electrons relax, and the atoms and the other core electrons are held. The hole has no spin, and there is no spin–orbit coupling. Such an energy holds a constant of the PAW file, so only its shift is given, from a reference in the same supercell. Our own code aligns each cell with the perfect one by its far atoms' core levels, and takes out the potential of a charged defect's images, as Kumagai and Oba's point charges (Phys. Rev. B 89, 195205) in the crystal's calculated static permittivity. Bader charges are from critic2, with the smooth valence density summed in the whole density's basins, so they can differ from all-electron ones. The warm-ups start from neutral atoms' density, which in a charged cell draws a harmless warning from VASP's mixer (BRMIX).", "definitions": "A positive shift is to a higher binding energy. It's that between two peaks of one sample, with one Fermi level, in the limit of few defects. A defect that moves the Fermi level also moves all the peaks together, which isn't counted. A charged defect's own potential is counted, with no screening by free carriers or by a nearby defect of the other sign. The initial-state part is from the Kohn–Sham core level in the ground state, and the screening part is the rest, which is negative where the electrons screen the hole better than at the reference. The final state is the one that an SCF with a closed shell reached, and there are no satellites, widths or intensities. Few atoms lie beside a dilute defect, so a shift doesn't show that its peak could be seen. A small v is a vacancy.", "lab_check": "This method missed its lab check, whose mark was a mean miss of 25%. On 36 shifts of a host's atom with one or two known bonds changed, r²SCAN's mean miss was 0.63 eV, or 56% of the measured shifts' mean size (59% in HSE06 and 52% in PBEsol). Of the 34 that were measured at 0.3 eV or more, it gave 33 the right sign and 1 almost no shift, but it gave the smaller shift of Si–H in silicon the wrong sign. All are lines of O, C, Si, Ge or As, so no metal's line was checked, and none was measured at a lone defect in a bulk crystal. They are of the same bond at a surface, at an interface or in a film, where its strain, screening and charge differ. Our shift was too large in 13 of the 14 where our defect was charged (mostly O–H), and too small in 15 of the 22 where it was neutral. On 6 shifts between two forms of a guest, mostly in heavily doped or implanted samples, r²SCAN's mean miss was 2.55 eV (89%), with every sign right. Most of that miss is from two shifts in SiO₂ between forms of opposite charge, which it made about 2.5 times too large.", "known_error": "In our tests in r²SCAN, a cell about twice as large moved 35 shifts at 16 charged defects by a mean 0.02 eV (1.5% of their mean size) and at most 0.08, and 12 shifts at 6 neutral ones by a mean 0.04 eV (6%) and at most 0.15, at a deep defect in silicon. A cutoff of 600 eV with harder PAW files for the light elements moved 20 shifts by a mean 0.01 eV (0.7%). Like atoms' core levels in the perfect cells differ by up to 0.04 eV, and mostly by under 0.01, so a shift of under 0.1 eV means little. Searching 61 defects again, with three times the random moves, found a lower state at 7 of their 183 stable charges (4%).", "notes": ["In our tests on a few gas molecules, the frozen core of this PAW file for Si made Si 2p shifts about 10% larger than all-electron ΔSCF's in PySCF with bonds to F or Cl, and about 20% with bonds to O."], "lines": [{"line": "Ca 2p", "atom": "Ca1", "which": "the defect's own Ca", "neighbours_in_r²SCAN": "4 N at 2.21 to 2.26 Å", "Bader_charge_in_r²SCAN_e": 1.43, "against": "the line of Ca_Ga(-1) in the same crystal", "shift_eV": {"r²SCAN": 0.55, "HSE06": 0.55, "PBEsol": 0.54}, "agreement_between_methods": "The three methods agree on the sign. They span 0.01 eV, or 2% of their mean size.", "parts_in_r²SCAN_eV": {"initial_state": 0.54, "screening": 0.01}, "alignment_and_images_included_in_r²SCAN_eV": 0.34, "reference_sites_in_r²SCAN": [{"neighbours": "4 N at 2.22 to 2.24 Å", "Bader_charge_e": 1.43}]}, {"line": "Si 2p", "atom": "Si2", "which": "the defect's own Si", "neighbours_in_r²SCAN": "4 N at 1.72 to 1.80 Å", "Bader_charge_in_r²SCAN_e": 3.04, "against": "the line of Si_Ga(+1) in the same crystal", "shift_eV": {"r²SCAN": -0.57, "HSE06": -0.58, "PBEsol": -0.56}, "agreement_between_methods": "The three methods agree on the sign. They span 0.02 eV, or 4% of their mean size.", "parts_in_r²SCAN_eV": {"initial_state": -0.59, "screening": 0.02}, "alignment_and_images_included_in_r²SCAN_eV": -0.32, "reference_sites_in_r²SCAN": [{"neighbours": "4 N at 1.78 to 1.79 Å", "Bader_charge_e": 3.04}]}, {"line": "N 1s", "atom": "N3", "which": "the N whose bonds the defect changes most, or one of several such, which is on or near a site of its own, 1.7 Å from the nearest part of the defect", "neighbours_in_r²SCAN": "1 Si at 1.72 Å, 2 Ga at 1.95 to 1.96 Å and 1 Ca at 2.26 Å", "Bader_charge_in_r²SCAN_e": -1.94, "against": "the line of N in the perfect crystal", "shift_eV": {"r²SCAN": -0.31, "HSE06": -0.31, "PBEsol": -0.32}, "agreement_between_methods": "The three methods agree on the sign. They span 0.01 eV, or 3% of their mean size.", "parts_in_r²SCAN_eV": {"initial_state": -0.6, "screening": 0.29}, "alignment_and_images_included_in_r²SCAN_eV": 0.02, "reference_sites_in_r²SCAN": [{"neighbours": "4 Ga at 1.95 Å", "Bader_charge_e": -1.61}]}], "structure_in_r²SCAN": {"shape": "One Ca lies on a 4-fold site of Ga, with 4 N at 2.21 to 2.26 Å. One Si lies on a 4-fold site of Ga, with 4 N at 1.72 to 1.80 Å. Those two atoms are 3.25 Å apart.", "largest_force_eV_per_Å": 0.03, "triplet_above_the_closed_shell_at_this_structure_and_k_point_eV": 3.11, "nearest_and_most_shifted_atoms": {"columns": "atom, x, y and z (Å from the defect's middle), Bader charge (e), and initial-state shift (eV; Ca 2p, Ga 2p, N 1s and Si 2p) from its own site in the perfect crystal, or for one of the defect's own atoms from its reference", "rows": ["Ca1 0.817 1.402 -0.029 +1.43 +0.54", "Si2 -0.817 -1.401 0.029 +3.04 -0.59", "N3 -0.991 0.177 -0.622 -1.94 -0.60", "N4 -2.250 -2.292 -0.530 -1.85 +0.35", "N5 0.682 -2.205 -0.540 -1.86 +0.47", "N6 -0.769 -1.375 1.825 -1.85 +0.43", "N7 0.843 3.518 -0.679 -1.67 -1.13", "N8 2.657 0.349 -0.669 -1.67 -1.07", "N9 0.841 1.388 2.213 -1.67 -0.95", "N10 0.828 1.388 -3.100 -1.62 +0.20", "Ga11 -2.332 -2.290 -2.539 +1.62 +0.24", "Ga12 -3.934 -1.365 0.054 +1.62 +0.26", "Ga13 -2.351 -2.293 2.616 +1.61 +0.24", "Ga14 -2.336 -4.163 0.068 +1.61 +0.17", "Ga15 -0.797 0.423 -2.554 +1.61 +0.11", "Ga16 0.806 -4.112 0.060 +1.61 +0.25"]}, "references": {"Ca_Ga(-1)": "One Ca lies on a 4-fold site of Ga, with 4 N at 2.22 to 2.24 Å.", "Si_Ga(+1)": "One Si lies on a 4-fold site of Ga, with 4 N at 1.78 to 1.79 Å."}, "primitive_cell_Å": ["3.1839 0.0000 0.0000", "-1.5920 2.7574 0.0000", "0.0000 0.0000 5.1846"], "supercell_matrix": [[3, -1, 1], [-2, -3, 2], [1, -2, -2]], "nearest_image_Å": 12.6}, "run_times": ["r²SCAN relaxation in VASP, with core levels and a triplet's single point, 3 runs (156 atoms): 995 to 1,335 s each on 16 vCPUs (AMD EPYC, Intel Xeon).", "r²SCAN relaxation of the perfect cell in VASP, with core levels (156 atoms): 701 s on 16 vCPUs (AMD EPYC).", "r²SCAN single point in VASP, and its Bader charges in critic2, 4 runs (156 atoms): 464 to 705 s each on 16 vCPUs (AMD EPYC, Intel Xeon).", "r²SCAN single points without a core hole and with each, in VASP, from a semilocal warm-up, 4 runs (156 atoms): 641 to 2,209 s each on 16 vCPUs (AMD EPYC).", "HSE06 single point without a core hole, in VASP, from a semilocal warm-up, 4 runs (156 atoms): 2,271 to 3,015 s each on 16 vCPUs (AMD EPYC).", "HSE06 single point with a core hole, in VASP, from a semilocal warm-up, 6 runs (156 atoms): 1,726 to 2,708 s each on 16 vCPUs (AMD EPYC, Intel Xeon).", "PBEsol single points without a core hole and with each, in VASP, from a semilocal warm-up, 4 runs (156 atoms): 357 to 1,048 s each on 16 vCPUs (AMD EPYC).", "PBEsol single point without a core hole, in VASP, from a semilocal warm-up (156 atoms): 181 s on 16 vCPUs (Intel Xeon)."]}